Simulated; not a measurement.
{"formula": "NbPd8", "space_group": "I4/mmm", "property": "plasma frequency and Fermi velocity", "method": {"name": "r²SCAN", "program": "The DFT code and BoltzTraP2 26.3.1", "known_error": "In our tests on 28 metals, its plasma frequencies missed the measured ones by 13% in the median and were mostly too high, most of all in the magnets Fe and FeSn, at 1.7 and 2.6 times the measured."}, "notes": ["BoltzTraP2 interpolated the bands from 159 irreducible k-points. The sums over the Fermi surface are at 300 K, without spin–orbit coupling. The plasma frequency is Drude's, unscreened. All electrons are taken to have one mean free path λ, which isn't calculated. Correlations that make electrons heavier are left out."], "values": {"plasma_frequency_eV": 4.71, "rms_fermi_velocity_1e5_m_per_s": 4.5, "resistivity_times_mean_free_path_1e-16_ohm_m2": 11.8, "lowest_plasma_frequency_eV": 4.36, "highest_plasma_frequency_eV": 4.87, "resistivity_times_mean_free_path_along_best_axis_1e-16_ohm_m2": 11.4, "resistivity_times_mean_free_path_along_worst_axis_1e-16_ohm_m2": 12.5}, "structure": {"cell": {"a": 8.295, "c": 3.938}, "sites": [["Nb", "2a", 0, 0, 0], ["Pd", "8h", 0.3362, 0.3362, 0], ["Pd", "8i", 0.3294, 0, 0]], "relaxed_in": "r²SCAN", "starting_structure": "a calculated one from the Open Quantum Materials Database"}, "ground_state": {"method": "r²SCAN", "program": "dft", "energy_above_hull_meV_per_atom": 0, "magnetic_order": "none"}, "notes_on_the_results": {"notes": ["The plasma frequency is 4.87 eV in the ab plane and 4.36 along c, with a root mean square of 4.71.", "The resistivity times λ is 11.4 × 10⁻¹⁶ Ω m² in the ab plane and 12.5 along c, with a harmonic mean of 11.8."]}, "run_times": {"this_property": ["r²SCAN single point with band energies (9 atoms, 320 k-points, bands at 78 k-points): 17 s on 4 vCPUs (AMD EPYC).", "r²SCAN single point with band energies, 2 runs (9 atoms, 320 k-points): 9 s (bands at 159 k-points) and 12 s (bands at 320 k-points) on 16 vCPUs (AMD EPYC).", "BoltzTraP2, band interpolation and Boltzmann transport, 2 runs (9 atoms, 7 bands): 8 s (159 irreducible k-points) and 9 s (78 irreducible k-points) on 4 vCPUs (Intel Xeon).", "Together these used 7.9 vCPU-minutes."]}}